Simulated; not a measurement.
{"formula": "Ba2RhRuO6", "space_group": "C2/m", "property": "magnetocrystalline anisotropy and orbital moments", "method": {"name": "r²SCAN with spin–orbit coupling, by second variation with a local stand-in for r²SCAN's exchange–correlation kernel in the spins' response", "program": "dft", "known_error": "On 20 ferromagnetic metals in our tests, given their measured structures and orders, it had the measured easy direction for 15 and the anisotropy constant within a factor of two for 10, but another order can reverse its sign."}, "notes": ["These values belong to the calculated collinear order, which may well not be the real one, and another order would have others.", "The finest k-mesh has 2,688 points, with 81 empty bands and a smearing of 0.1 eV.", "An element's sites are numbered as they come in the structure.", "The remaining notes are on the crystal's structure and ground state.", "Without a U, r²SCAN can turn an insulating oxide or halide with moments into a metal.", "r²SCAN can give a metal moments that are too large, or that the real one lacks, and can choose the wrong order."], "caution": "The crystal's structure or ground state is in some doubt; see the notes after the results.", "structure": {"cell": {"a": 9.84, "b": 5.678, "c": 5.701, "beta": 125.38}, "sites": [["Ba", "4i", 0.2502, 0, 0.7501], ["Rh", "2a", 0, 0, 0], ["Ru", "2d", 0, 0.5, 0.5], ["O", "4i", 0.2551, 0, 0.2295], ["O", "8j", 0.0134, 0.2548, 0.2687]], "relaxed_in": "r²SCAN", "starting_structure": "a calculated one from the Alexandria database"}, "values": {"anisotropy_constant_MJ_per_m3": null}, "ground_state": {"method": "r²SCAN", "program": "dft", "energy_above_hull_meV_per_atom": 45, "magnetic_order": "ferromagnetic"}, "notes_on_the_results": {"notes": ["None of the figures below is given as a value, since it is an oxide or a halide that comes out as a metal, which is often false and then spoils the anisotropy.", "Spin–orbit coupling is added to the collinear state by second variation. In r²SCAN the spin moments within atomic spheres are Rh 0.22, Ru 1.43, O1 0.13, O2 0.13 μB. The net spin moment gives μ₀M = 0.27 T.", "The easiest direction comes out as [−0.13 0 1]. Spins along [0.81 0 1] cost 0.158 meV per magnetic atom more, and along b, the hardest, 0.401. The barrier between the first two is K = 0.195 MJ/m³, to within about 0.020 from the k-points and their smearing.", "Orbital moments within atomic spheres, in second variation, with the spins along [−0.13 0 1] and then along [0.81 0 1], and positive where parallel to the atom's spin: Rh 0.010 and 0.006; Ru −0.007 and −0.008; O1 0.005 and −0.002; O2 0.001 and 0.005 μB.", "The remaining notes are on the crystal's structure and ground state.", "The ground state leaves out spin–orbit coupling, which is strong on Ru, and can change or remove the moments, and with them the order and any gap."]}, "run_times": {"this_property": ["r²SCAN single point with force-theorem magnetic anisotropy, 2 runs (10 atoms, 336 k-points, spin-polarised): 49 s and 2.7 min (2,688-point k-mesh for the non-self-consistent bands) on 16 vCPUs (Intel Xeon).", "pymatgen, Ewald sums of magnetic dipoles: 1 s on 4 vCPUs (AMD EPYC).", "Together these used 56 vCPU-minutes."]}}